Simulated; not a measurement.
{"formula": "PdSn2", "space_group": "I4_1/acd", "property": "relaxed structure and ground state", "method": {"name": "r²SCAN0", "program": "dft", "in_general": "The crystal is relaxed with density functional theory in a plane-wave PAW code, using r²SCAN0, a hybrid of r²SCAN with a quarter of exact exchange, with spin. DFT starts from a learned potential's guess (PET-MAD or PET-OMat) where that lies near the starting structure, and from the starting structure too where the guess goes far. A few collinear magnetic orders are tried wherever a moment survives, and the relaxation keeps the starting symmetry unless such an order lowers it. All this is at 0 K, for perfectly ordered crystals, without zero-point energy, spin–orbit coupling, a Hubbard U or long-range dispersion forces. Here r²SCAN relaxes each crystal first and searches its magnetic orders. r²SCAN0 then relaxes it again on a coarser k-mesh, and its energy is corrected to the usual mesh by the change that r²SCAN shows between the two. In HSE06, where we tested it, that leaves an error of about 2 meV per atom in an insulator, and up to 20 in a metal. Where both functionals give a crystal no moments and a gap of over 0.15 eV, and r²SCAN shows that the coarser mesh displaces its structure, that is corrected in the same way."}, "notes": ["r²SCAN0 began from r²SCAN's result, and ran on a coarser k-mesh. Its energy is corrected to the usual mesh by the change that r²SCAN shows between the two, which in a metal leaves it uncertain by 5 to 20 meV per atom."], "values": {"volume_Å3_per_atom": 21.35, "density_g_per_cm3": 8.92, "formation_energy_eV_per_atom": -0.386, "band_gap_eV": 0.0, "magnetic_order": "none"}, "structure": {"origin_choice": 2, "cell": {"a": 6.514, "c": 24.147}, "sites": [["Pd", "16d", 0, 0.25, 0.3163], ["Sn", "16e", 0.2497, 0, 0.25], ["Sn", "16f", 0.1587, 0.4087, 0.125]], "relaxed_in": "r²SCAN0", "starting_structure": "a measured one from the Crystallography Open Database", "before_relaxation": {"space_group": "I4_1/acd", "origin_choice": 2, "cell": {"a": 6.491, "c": 24.353}, "sites": [["Pd", "16d", 0, 0.25, 0.3167], ["Sn", "16e", 0.2474, 0, 0.25], ["Sn", "16f", 0.1578, 0.4078, 0.125]]}}, "measured": ["Measured at an unlisted temperature: a = 6.491 Å and c = 24.353 Å (Solid State Sciences 6, 147, 2004; COD 1536200). The relaxed volume is 0.1% smaller. In the measured cell, the relaxed fractional coordinates put every atom within 0.02 Å of its measured place."], "notes_on_the_results": {"notes": ["Relaxed PdSn₂: space group I4_1/acd, 24 atoms in the primitive cell, 21.35 Å³ per atom, 8.92 g/cm³", "Neighbours: Pd has 8 Sn (2 at 2.80, 2 at 2.81 and 4 at 2.83 Å) and 1 Pd at 2.83 Å. Sn1 has 4 Pd (2 at 2.80 and 2 at 2.81 Å) and 6 Sn (2 at 3.13 and 4 at 3.26 Å). Sn2 has 4 Pd at 2.83 Å and 3 Sn (1 at 2.92 and 2 at 3.13 Å).", "Formation energy: −0.386 eV per atom, from fcc Pd (space group Fm-3m, ferromagnetic in the lowest state that our search found in r²SCAN0, unlike the real metal) and grey Sn (space group Fd-3m).", "Magnetism: no moments. No lower state with moments came from a search in r²SCAN, or from a start with high spins in r²SCAN0.", "r²SCAN had relaxed the crystal to 21.83 Å³ per atom.", "Band gap (r²SCAN0): none, so it is a metal."]}, "run_times": {"this_calculation": ["The learned potential PET-MAD, first guess at the structure, which DFT may not use (24 atoms): 11 s on 4 vCPUs (AMD EPYC).", "r²SCAN single point, 3 runs (24 atoms): from 26 s (64 k-points, light settings) to 34 s (25 k-points, spin-polarised) on 4 vCPUs (Intel Xeon), summing to 86 s.", "r²SCAN single point, 4 runs (24 atoms): from 12 s (64 k-points, spin-polarised, light settings) to 18 s (243 k-points) on 16 vCPUs (AMD EPYC), summing to 57 s.", "r²SCAN relaxation (24 atoms, 72 k-points, 4 steps): 12 s on 16 vCPUs (AMD EPYC).", "r²SCAN0 single point, 3 runs (24 atoms, 25 k-points): from 4.7 min to 7.5 min (spin-polarised) on 32 vCPUs, summing to 17 min.", "r²SCAN0 relaxation (24 atoms, 25 k-points, 5 steps): 6.8 min on 32 vCPUs (AMD EPYC).", "Together these used 13 vCPU-hours."]}}